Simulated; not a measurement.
{"material": "amorphous Si₀.₈Hf₀.₂O₁.₇₁N₀.₁₉ on GaN", "family": "amorphous insulators on GaN and silicon carbide", "design": {"channel": "GaN", "host": "Si", "guest": "Hf", "share": 0.2, "nitrogen": 0.1}, "what": "band alignment of amorphous Si₀.₈Hf₀.₂O₁.₇₁N₀.₁₉ on GaN(0001)", "method": "The line-up is the mean of 10 stacks in r²SCAN, and the insulator's edges are the median of 6 vibrating cells in dielectric-dependent PBE0. All were quenched with the learned potential PET-MAD. The channel's edges are HSE06's, with spin–orbit coupling. The code is our DFT code, but for the channel's lattice and spin–orbit shift and the permittivity, which are VASP's. The interfaces are abrupt, with no interlayer. A stack has a gap if r²SCAN gives it over 0.3 eV at its one k-point. The others are averaged in, and the barriers are unsound if they are the majority. The optical permittivity is from r²SCAN in VASP.", "check_against_measurements": {"summary": "Barriers for holes were compared with 18 photoemission values from three groups, mostly of simple oxides on GaN. A change of insulator within one group's values was 0.63 eV off, against 1.03 eV for predicting no change, but among the metal oxides alone it was hardly better than predicting no change. Barriers for electrons failed the same check (1.6 eV off, no better than no change), and oxynitrides, the interface's own dipole and the other properties are unchecked.", "properties": {"barrier for holes": {"bar": "missed, with an error in a change of 0.63 eV, where 0.5 was allowed and predicting no change gives 1.03", "least_change_taken_as_resolved": "0.65 eV"}}, "failed": {"barrier for electrons": "an error in a change of 1.63 eV, against a bar of 0.50 and 1.60 for predicting no change"}}, "known_limit": "Against 12 measured cases on GaN and SiC, ten of this method's conduction edges were within about 0.8 eV, as often high as low. MgO's was about 3 eV too low, and that of an oxide of Al and Ti 1.5 eV too high. So a change in the barrier for electrons between insulators was no better than predicting none.", "caveats": ["By our own rule, a cell is partly crystallised if its cations' strongest Bragg peak is over half a perfect crystal's. Glassy ones have 0.15 to 0.4 of it, and some lie between.", "The hybrid's gaps of these glasses can miss those of real films by about 2 eV either way. Silica's is 9.9 eV against a measured 8.9 (Afanas'ev and Stesmans, 2000), and MgO's barriers on GaN are 2.3 eV for holes and 0.1 for electrons, against a measured 1.2 and 2.8 (Supardan and colleagues, 2019)."], "against_photoemission": "This very pair wasn't compared. In the check's SiO₂ on GaN, the barrier for holes is within 0.1 eV of the median of 2 series of measurements (whose values span 1.2 eV). Nitrogen moves the valence edge, and this design may miss by another amount.", "percent_of_stacks_with_a_gap": 100.0, "channel_gap_ev": 3.154, "values": {"electron_barrier_ev": 3.269, "hole_barrier_ev": 1.135, "insulator_gap_ev": 7.558, "density_g_cm3": 3.435, "optical_permittivity": 2.557}, "standard_errors_of_sampling": {"electron_barrier_ev": 0.263, "hole_barrier_ev": 0.253, "insulator_gap_ev": 0.377, "density_g_cm3": 0.084, "optical_permittivity": 0.044}, "partly_crystallised_but_counted_with_the_rest": {"stacks": "0 of 10", "cells_of_the_glass": "0 of 6"}, "definitions": "The barrier for holes is the channel's valence edge less the insulator's, and that for electrons is the insulator's conduction edge less the channel's. By our own rule, the glass's valence edge passes over one filled level for every 20 anions, which in oxides usually puts it 0.2 to 0.7 eV under the highest, and with nitrogen can put it further. Its conduction edge passes over up to as many empty levels that are spread over fewer than ten atoms.", "run_times": ["r²SCAN and HSE06 on the channel's crystal in our DFT code (4 atoms): 11 s on 16 vCPUs (Intel Xeon).", "melt, quench and vibrations of the glass with PET-MAD, 6 runs (116 atoms): 3,209 to 3,481 s each on 4 vCPUs (AMD EPYC).", "r²SCAN relaxation of the glass in our DFT code, 6 runs (116 atoms): 228 to 942 s each on 16 vCPUs (AMD EPYC, Intel Xeon).", "levels of the glass in our DFT code, once with HSE06 and twice with dielectric-dependent PBE0, 6 runs (116 atoms): 462 to 1,252 s each on 16 vCPUs (AMD EPYC, Intel Xeon).", "melt and quench of the insulator on the channel with PET-MAD, 10 runs (293 atoms): 1,314 to 7,135 s each on 16 vCPUs (AMD EPYC, Intel Xeon).", "r²SCAN relaxation of the stack in our DFT code, 10 runs (383 atoms): 347 to 635 s each on 16 vCPUs (AMD EPYC, Intel Xeon)."]}